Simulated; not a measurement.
{"step": "Si–H → bare Si + H in a nearby bond, in a cell of charge −1", "site": "a dangling bond on Si, backed by three Si (a model of the Pb1 centre)", "place": "1.0 Å into the Si from interface 2, Si(001) under Si₄O₅N₂", "stack": "Si₄O₅N₂ on Si(001)", "series": ["H that leaves one passivated site, to end in a nearby bond (at H122, a dangling bond on Si, backed by three Si (a model of the Pb1 centre)) in a stack of Si₄O₅N₂ on Si(001), by the charge", "the step X–H → bare X + H in a nearby bond, in a cell of charge −1 (X is the site's own atom), at the dangling bonds in a stack of Si₄O₅N₂ on Si(001)"], "model": "The clean cell has 236 atoms and is 11.5 × 11.5 Å in the plane. It repeats 18 Å of Si and 11 Å of amorphous Si₄O₅N₂, with no vacuum. In the plane the Si has r²SCAN's lattice constant (a = 5.444 Å). The film is one small, fully bonded network of about 2.4 g/cm³, which stands in for the glass. The channel's atoms with one, two and three bonds to O or N number 4, 4 and 1 at interface 1, and 4, 5 and 3 at interface 2. The cell is one of 48 networks that were annealed by switching bonds under a model of springs, with six H atoms on chosen sorts of site. The learned potential PET-MAD relaxed the lowest, and r²SCAN chose among eight for a low energy, a clean gap, a small field in the channel and a usual density. The cell was aged until 47 anneals and pushes with PET-MAD proposed nothing that r²SCAN put 0.01 eV lower. r²SCAN then relaxed its atoms and its period. A real interface has many local structures, and this is only one.", "method": "Plane-wave PAW DFT in our DFT code, with waves that fade out about a cutoff of 510 eV and end at 561, the one k-point (¼, ¼, ¼) and 0.01 eV of Gaussian smearing. A model of springs sketched routes for this step, with its possible partners and the sides from which they meet. A learned potential followed those, and proposed 3 routes. The meta-GGA r²SCAN took a single point at each one's top, and relaxed the ends of each, with all atoms free in a fixed lattice. It ran a climbing-image nudged elastic band of five inner images on 3 of them, and the one with about the lowest top is given, with a preference for the named bonds and for low ends. The values in the screened hybrid HSE06 and the double range-separated hybrid HISS are single points on r²SCAN's structures. A charge's periodic images are removed by this study's own solution of Komsa and Pasquarello's model for layered dielectrics. A band edge is the bulk's in the same functional, lined up by the potential in its layer. Every functional's start, top and end were solved with a search for lower electronic states. This is one step at one site of one model, and another mechanism can be lower. The energies have no vibrations, tunnelling or temperature.", "known_errors": "Against 10 measured activation energies of H₂'s reaction with dangling bonds and of the H's loss, with zero-point terms, HSE06 was 0.35 eV off on average (16% of their size). That missed our marks, but beat predicting no change between like cases. The others' mean misses were: HISS 0.36 eV (17%), r²SCAN 0.39 eV (18%). At the Si and Ge of a channel, its barriers counted from H₂ in the gas were on average 0.33 eV too low (21%), and its energies to free an H atom 0.48 eV too high (18%). Some of the measured barriers count from H₂ dissolved in the oxide, which could move that first error by 0.1 eV (6%) either way. Those are all in Si, SiGe, SiC or SiO₂, and no other material's, passivant's or step's energy was checked. In 162 cases drawn at random, a wider search from another seed found a top over 0.1 eV lower in r²SCAN for 11, by up to 1.05 eV (65% of its barrier). In 124 cases, VASP's r²SCAN barrier on the same structures differed by 0.01 eV on average (0.9%).", "notes": ["The hybrids' values are single points on r²SCAN's path.", "In r²SCAN another route's end, with the products placed otherwise, lies 0.37 eV under this one's, so the barrier from there is that much higher.", "In HSE06, HISS and r²SCAN throughout the step a carrier stays in the stack's own bands, or on atoms further from the site, so the reacting atoms have another charge than the cell's, and the energies have no correction."], "conventions": "The reaction energy is the end's less the start's. Each is this route's own local minimum, with the reactants or the products side by side, and their lowest form can lie well under it. Atoms keep their numbers in the clean stack, but for added ones and the site's own H, which follow those, and z runs across the layers. Each near atom is given in one periodic image, so a bond may cross the cell's edge. An IAO charge is an atom's charge in our DFT code's intrinsic atomic orbitals. This thin cell's gap is wider than the bulk's, so it can hold a carrier on atoms that it would leave in a thick layer.", "bonds_in_r²SCAN": {"broken": ["Si2–H237", "Si4–Si10"], "formed": ["Si4–H237", "Si10–H237"]}, "barrier_eV": {"HSE06": 2.48, "HISS": 2.75, "r²SCAN": 2.41}, "reverse_barrier_eV": {"HSE06": 0.36, "HISS": 0.46, "r²SCAN": 0.35}, "reaction_energy_eV": {"HSE06": 2.12, "HISS": 2.29, "r²SCAN": 2.06}, "agreement_of_the_functionals": {"spread_of_the_barrier": "0.34 eV, or 14% of HSE06's barrier", "all_give_the_reaction_energy_one_sign": true}, "paths": {"r²SCAN": {"distance_along_it_angstrom": [0.0, 0.64, 1.18, 1.79, 2.46, 3.44, 4.36], "uncorrected_energy_eV": [0.0, 0.19, 0.65, 1.67, 2.41, 2.2, 2.06], "lengths_angstrom": {"Si2–H237": [1.47, 1.48, 1.49, 1.59, 2.18, 2.87, 3.34], "Si4–Si10": [2.3, 2.31, 2.32, 2.36, 2.56, 3.06, 2.99], "Si4–H237": [3.81, 3.26, 2.79, 2.32, 1.76, 1.53, 1.54], "Si10–H237": [3.15, 2.77, 2.44, 1.87, 1.58, 1.57, 1.63]}}}, "hydrogen's_vibrations_in_r²SCAN": {"moving_atoms_with_all_others_held": ["H237"], "harmonic_modes_per_cm": {"start": [595, 734, 2259], "top": [111, 745, 1762], "end": [675, 891, 2105]}, "note": "The top's unstable mode needs atoms that are held here, so it isn't among these, and the top's zero-point term keeps a mode too many.", "zero_point_energy_to_add_eV": {"barrier": {"H": -0.06, "D": -0.042}, "reverse_barrier": {"H": -0.065, "D": -0.046}, "reaction_energy": {"H": 0.005, "D": 0.004}}}, "rates": {"about": "Estimates as (kT/h) exp(−barrier/kT), with any zero-point term above, and with no entropy or tunnelling. They are for atoms that already lie as at that end, so the supply of a reactant isn't in them. A barrier under 0.15 eV has none, nor has a path with no top between its ends, or an end that is held or that lies over a dip. The isotope ratio is from the harmonic partition functions of the modes above. An error of 0.1 eV is a factor of 18 at 125 °C, and of 6 at 400 °C.", "forward at 125 °C": {"log10_per_second": {"HSE06": -17.7, "HISS": -21.1, "r²SCAN": -16.8}, "spread_in_decades": 4.3, "rate_over_that_with_D_for_every_moving_H": 1.4}, "forward at 400 °C": {"log10_per_second": {"HSE06": -5.0, "HISS": -7.0, "r²SCAN": -4.4}, "spread_in_decades": 2.6, "rate_over_that_with_D_for_every_moving_H": 1.2}, "reverse at 125 °C": {"log10_per_second": {"HSE06": 9.2, "HISS": 7.9, "r²SCAN": 9.3}, "spread_in_decades": 1.4, "rate_over_that_with_D_for_every_moving_H": 1.4}, "reverse at 400 °C": {"log10_per_second": {"HSE06": 10.9, "HISS": 10.2, "r²SCAN": 11.0}, "spread_in_decades": 0.8, "rate_over_that_with_D_for_every_moving_H": 1.2}}, "electrons_in_HSE06": {"gap of Si, eV": 1.13, "start": {"iao_charges": {"H237": -0.07, "Si2": 0.03, "Si4": 1.07, "Si10": -0.11}, "hirshfeld_spins": {"Si27": 0.01, "Si34": 0.01, "Si44": 0.01, "Si56": 0.01}}, "top": {"iao_charges": {"H237": 0.01, "Si2": -0.33, "Si4": 1.12, "Si10": 0.1}, "hirshfeld_spins": {"Si44": 0.01, "Si56": 0.01, "Si27": 0.01, "Si34": 0.01}}, "end": {"iao_charges": {"H237": -0.17, "Si2": -0.32, "Si4": 1.27, "Si10": 0.2}, "hirshfeld_spins": {"Si44": 0.01, "Si27": 0.01, "Si34": 0.01, "Si50": 0.01}}}, "ends_in_r²SCAN": {"start": [{"atom": "H237", "bonds_angstrom": {"Si2": 1.473}}, {"atom": "Si2", "bonds_angstrom": {"H237": 1.473, "Si3": 2.327, "Si10": 2.331, "Si11": 2.345}, "bond_angles_degrees": [101.9, 104.6, 107.6, 109.7, 113.7, 118.0]}, {"atom": "Si4", "bonds_angstrom": {"O230": 1.663, "O219": 1.668, "Si10": 2.303, "Si13": 2.31}, "bond_angles_degrees": [103.8, 104.6, 105.1, 105.1, 118.0, 121.2]}, {"atom": "Si10", "bonds_angstrom": {"Si4": 2.303, "Si22": 2.318, "Si19": 2.326, "Si2": 2.331}, "bond_angles_degrees": [103.4, 105.1, 105.5, 109.8, 114.6, 117.8]}], "end": [{"atom": "H237", "bonds_angstrom": {"Si4": 1.536, "Si10": 1.626}, "bond_angles_degrees": [142.4]}, {"atom": "Si2", "bonds_angstrom": {"Si10": 2.289, "Si3": 2.328, "Si11": 2.374}, "bond_angles_degrees": [92.4, 96.0, 98.4]}, {"atom": "Si4", "bonds_angstrom": {"H237": 1.536, "O230": 1.625, "O219": 1.631, "Si13": 2.274}, "bond_angles_degrees": [98.5, 99.9, 101.7, 113.0, 113.9, 124.0]}, {"atom": "Si10", "bonds_angstrom": {"H237": 1.626, "Si2": 2.289, "Si22": 2.308, "Si19": 2.349}, "bond_angles_degrees": [83.5, 87.1, 114.8, 116.2, 118.9, 123.0]}]}, "near_atoms_in_r²SCAN_angstrom": {"start": {"H237": [-0.05, -1.78, -1.23], "Si10": [0.02, -0.19, 1.48], "Si4": [0.05, 1.74, 0.22], "Si2": [0.47, -2.02, 0.12], "O219": [-1.4, 1.74, -0.61], "O230": [1.5, 1.71, -0.58], "Si19": [-2.01, -0.15, 2.62], "Si3": [2.77, -2.08, -0.25], "Si22": [1.89, -0.04, 2.84], "O233": [-2.44, -2.32, -0.73], "O195": [1.7, 0.3, -3.11], "Si9": [-3.04, 1.81, -0.39], "Si5": [3.15, 1.65, -0.27], "O232": [3.11, -1.2, -1.55], "O214": [-1.93, -1.17, -3.04], "Si13": [0.04, 3.77, 1.33], "O208": [0.55, -2.01, -3.55], "Si172": [-2.35, -2.57, -2.33], "Si11": [-0.01, -4.08, 1.13], "Si166": [0.94, -0.58, -4.22], "Si31": [-1.99, 1.84, 3.89], "Si30": [1.9, -2.1, 3.98], "Si29": [-2.0, -2.11, 3.92], "O121": [3.35, -3.59, -0.31], "N133": [-1.25, -3.82, -2.75], "Si32": [1.84, 1.84, 4.15], "Si159": [0.09, -3.53, -3.8]}, "top, those over 0.1 Å from the start": {"H237": [0.0, 0.0, 0.0], "Si10": [0.08, -0.47, 1.5], "Si2": [0.36, -2.14, -0.15]}, "end, those over 0.1 Å from the start": {"H237": [-0.01, 1.02, 1.27], "Si10": [0.09, -0.57, 1.59], "Si4": [0.05, 2.04, 0.11], "Si2": [0.35, -1.95, -0.22], "Si13": [0.04, 3.95, 1.35], "Si11": [0.03, -3.9, 1.1]}}, "other_routes_in_r²SCAN": ["Its top lies 0.12 eV over the given one's.", "Its top lies 0.17 eV over the given one's."], "run_times": ["r²SCAN relaxation in our DFT code (236 atoms): 60 s on 16 vCPUs (AMD EPYC).", "r²SCAN single point with a search for lower states in our DFT code, 4 runs (236 atoms): 93 to 188 s each on 16 vCPUs (AMD EPYC, Intel Xeon).", "sketches of the reaction's routes from a model of springs: 5 s on 2 vCPUs (AMD EPYC).", "searches for saddles and their ends with a learned potential, and not DFT (236 atoms): 11 s on one shared H100.", "r²SCAN single point in our DFT code, 3 runs (236 atoms): 65 to 96 s each on 16 vCPUs (AMD EPYC, Intel Xeon).", "r²SCAN relaxation of a reaction's end in our DFT code, 6 runs (236 atoms): 141 to 339 s each on 16 vCPUs (AMD EPYC, Intel Xeon).", "r²SCAN elastic band in our DFT code, 3 runs (236 atoms): 2,726 to 4,212 s each on 16 vCPUs (Intel Xeon).", "HSE06 single point with a search for lower states in our DFT code (236 atoms): 1,148 s on 32 vCPUs (Intel Xeon).", "HSE06 single point with a search for lower states in our DFT code (236 atoms): 26 s on one H200.", "HSE06 single point with a search for lower states in our DFT code, 2 runs (236 atoms): 36 to 41 s each on one H100.", "HISS single point with a search for lower states in our DFT code, 3 runs (236 atoms): 68 to 82 s each on one H100.", "HISS single point with a search for lower states in our DFT code (236 atoms): 46 s on one H200.", "r²SCAN displacements of hydrogen in our DFT code, 3 runs (236 atoms): 332 to 460 s each on 16 vCPUs (AMD EPYC, Intel Xeon)."]}